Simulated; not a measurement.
{"formula": "Tm2ZnS4", "space_group": "Pnma", "property": "relaxed structure and ground state", "method": {"name": "revPBE", "program": "our DFT code", "in_general": "The crystal is relaxed with density functional theory in our DFT code, a plane-wave PAW code, using revPBE, a GGA functional, with spin. DFT starts from a learned potential's guess (PET-MAD or PET-OMat) where that lies near the starting structure, and from the starting structure too where the guess goes far. A few collinear magnetic orders are tried wherever a moment survives, and the relaxation keeps the starting symmetry unless such an order lowers it. All this is at 0 K, for perfectly ordered crystals, without zero-point energy, spin–orbit coupling, a Hubbard U or long-range dispersion forces.", "caveats": ["Tm's empty 4f level may really lie below the conduction band, and narrow the gap.", "Holding 4f in the core can leave false steps in formation energy against La and Lu, which keep it in the valence. We haven't measured them in revPBE. A frozen 4f shell overstates the lanthanides' contraction. In our r²SCAN tests against measured cells, insulators' volumes were typically 2% too large with Pr or Nd and 1 to 2% too small with Dy to Tm, against 0.5% too large with Y, La or Lu.", "Our PAW files hold the 4f electrons of Tm in the core, as those of a trivalent ion, so its 4f moments and levels are left out unless a method treats that shell by name."]}, "notes": ["Tm is calculated as trivalent, with its 4f electrons held in the core, so their moment and levels are left out. Its PAW file is pslibrary's, regenerated by Quantum ESPRESSO 7.5's atomic code with an added f projector that was set by agreement with VASP."], "values": {"volume_Å3_per_atom": 24.01, "density_g_per_cm3": 5.25, "formation_energy_eV_per_atom": -1.666, "band_gap_eV": 2.51, "least_direct_gap_eV": 2.51, "magnetic_order_without_4f_moments": "none"}, "structure": {"cell": {"a": 13.504, "b": 7.857, "c": 6.337}, "sites": [["Tm", "4a", 0, 0, 0], ["Tm", "4c", 0.2348, 0.25, 0.4981], ["Zn", "4c", 0.4085, 0.25, 0.9132], ["S", "4c", 0.0705, 0.25, 0.7453], ["S", "4c", 0.4095, 0.25, 0.279], ["S", "8d", 0.1678, 0.5125, 0.2434]], "relaxed_in": "revPBE", "starting_structure": "a measured one from the Crystallography Open Database", "before_relaxation": {"space_group": "Pnma", "cell": {"a": 13.308, "b": 7.769, "c": 6.285}, "sites": [["Tm", "4a", 0, 0, 0], ["Tm", "4c", 0.2335, 0.25, 0.4944], ["Zn", "4c", 0.4074, 0.25, 0.9141], ["S", "4c", 0.0703, 0.25, 0.745], ["S", "4c", 0.41, 0.25, 0.279], ["S", "8d", 0.1682, 0.5129, 0.2421]]}}, "measured": ["Measured at an unlisted temperature: a = 13.308 Å, b = 7.769 Å and c = 6.285 Å (Lemoine et al., Acta Crystallographica C, 1990; COD 9007748). The relaxed volume is 3.5% larger. In the measured cell, the relaxed fractional coordinates put every atom within 0.03 Å of its measured place."], "notes_on_the_results": {"notes": ["Relaxed Tm₂ZnS₄: space group Pnma, 28 atoms in the primitive cell, 24.01 Å³ per atom, 5.25 g/cm³", "Neighbours: Tm1 has 6 S (2 at 2.70, 2 at 2.71 and 2 at 2.74 Å) [TmS₆ octahedron, angles 84 to 96°]. Tm2 has 6 S at 2.72 to 2.77 Å [TmS₆ octahedron, angles 83 to 96°]. Zn has 4 S (1 at 2.32, 2 at 2.39 and 1 at 2.41 Å) [ZnS₄ tetrahedron, angles 102 to 117°]. S1 has 1 Zn at 2.41 Å and 3 Tm (2 at 2.71 and 1 at 2.72 Å). S2 has 1 Zn at 2.32 Å and 3 Tm (2 at 2.70 and 1 at 2.74 Å). S3 has 1 Zn at 2.39 Å and 3 Tm (1 at 2.74, 1 at 2.76 and 1 at 2.77 Å). The shortest Tm–Zn distance is 3.50 Å and Tm–Tm 3.93 Å.", "Formation energy: −1.666 eV per atom, from hcp Tm (space group P6_3/mmc), hcp Zn (space group P6_3/mmc) and orthorhombic S₈ (space group Fddd).", "Holding 4f in the core can leave false steps in formation energy against La and Lu, which keep it in the valence. We haven't measured them in revPBE. A frozen 4f shell overstates the lanthanides' contraction. In our r²SCAN tests against measured cells, insulators' volumes were typically 2% too large with Pr or Nd and 1 to 2% too small with Dy to Tm, against 0.5% too large with Y, La or Lu. Tm's empty 4f level may really lie below the conduction band, and narrow the gap.", "Magnetism: no moments survive from a start with parallel spins. Tm's 4f moment is left out, since its 4f electrons are held in the core.", "Band gap (revPBE): 2.51 eV, direct, at Γ."]}, "run_times": {"this_calculation": ["The learned potential PET-OMat, first guess at the structure, which DFT may not use (28 atoms): 7 s on 4 vCPUs (Intel Xeon).", "Our DFT code, revPBE single point, 2 runs (28 atoms): 55 s (72 k-points) and 66 s (18 k-points, spin-polarised) on 4 vCPUs (Intel Xeon).", "Our DFT code, revPBE relaxation (28 atoms, 18 k-points, 8 steps): 54 s on 16 vCPUs (AMD EPYC).", "Our DFT code, revPBE single point with band energies (28 atoms, 18 k-points, bands at 36 k-points): 37 s on 16 vCPUs (Intel Xeon).", "Our DFT code, revPBE single point with band energies (28 atoms, 18 k-points, bands at 4 k-points): 35 s on 4 vCPUs (Intel Xeon).", "Together these used 35 vCPU-minutes."]}}